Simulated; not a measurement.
{"formula": "Sc4Cr2Al3C3", "space_group": "C2/c", "property": "magnetic ground state among collinear orders", "method": {"name": "r²SCAN", "program": "dft", "known_error": "On metals of V to Ni other than oxides and halides in our tests, it told rightly whether a magnet has a net moment or is an antiferromagnet in 82 of 96, made strong magnets' net moments 14% too large on average, and gave moments to 13 of 22 that have no magnetic order. Its competing phases and elements may have used any of our builds. Put on one zero, their energies agreed within 0.13 meV per atom in nine of ten, but about one magnetic run in fifty ended in another state."}, "notes": ["The moments are spins alone, and a site's is that within a sphere whose radius is about 0.4 of its atom's shortest bond.", "A label such as Al1 counts that element's sites, in the structure's order.", "r²SCAN puts the magnetic metals Cr, Fe and Co too low in energy beside many of their compounds, so one that has been made can seem unstable, most of all where that element is among its competing phases.", "Plain r²SCAN's moments in the antiferromagnetic metals that we tested were about right where the measured ones are large, but 1 to 2 μB too high where those are about 2 μB or less. Plain r²SCAN also gives moments, small or large, to many metals that have no magnetic order."], "caution": "Some of these results are doubtful; see the notes after them.", "structure": {"cell": {"a": 9.437, "b": 5.5, "c": 14.023, "beta": 103.43}, "sites": [["Sc", "8f", 0.1141, 0.0728, 0.0927], ["Sc", "8f", 0.2136, 0.0904, 0.4073], ["Cr", "8f", 0.0635, 0.4112, 0.9285], ["Al", "4e", 0, 0.8581, 0.25], ["Al", "8f", 0.1398, 0.444, 0.2477], ["C", "4c", 0.25, 0.25, 0], ["C", "8f", 0.0761, 0.2715, 0.4999]], "relaxed_in": "r²SCAN", "starting_structure": "a calculated one from the Open Quantum Materials Database"}, "values": {"magnetic_order": "antiferromagnetic", "kind_of_order_is_decided_in_this_method": true, "net_moment_μB_per_formula_unit": 0.0, "site_moments_μB": {"Cr": [1.25, -1.25], "Al1": [0.04, -0.04], "Al2": [0.04, -0.04], "C1": [0.16, -0.16]}, "list_of_orders": [{"order": "spins opposed in none of the Cr–Cr pairs at 2.74 Å, none at 4.03 Å and all at 4.85 Å (1.0 μB on Cr)", "energy_meV_per_magnetic_atom": -3.2}, {"order": "parallel spins", "energy_meV_per_magnetic_atom": 0}, {"order": "the ground state's order (spins opposed in all of the Cr–Cr pairs at 2.74 Å, none at 4.03 Å and none at 4.85 Å)", "energy_meV_per_magnetic_atom": 5.0}, {"order": "spins opposed in all of the Cr–Cr pairs at 2.74 Å, none at 4.03 Å and all at 4.85 Å", "energy_meV_per_magnetic_atom": 9.6}]}, "ground_state": {"method": "r²SCAN", "program": "dft", "energy_above_hull_meV_per_atom": 126}, "notes_on_the_results": {"notes": ["By their coarse meshes of k-points, the list's energies can be several meV off.", "Spins are opposed in all of the Cr–Cr pairs at 2.75 Å. The spins form (1 0 −1) layers 2.0 to 2.3 Å apart, two up and two down.", "This is the lowest state found from 17 collinear starts. The list's distances and energies, per Cr, are from rougher runs with fewer k-points, on the structure relaxed from parallel spins. With the two compared states relaxed and with the full k-points, this state lies 5.0 meV per Cr below parallel spins. The order that is lowest in the list ends 2.5 meV per Cr above this one. The list leaves out further states, from +18.0 up."]}}